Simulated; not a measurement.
{"formula": "Rh2CrSb", "space_group": "I4/mmm", "property": "orbital make-up of the electronic states", "method": {"name": "r²SCAN, with Löwdin's projections of the states", "program": "our DFT code", "known_error": "In our tests on 61 crystals, our DFT code and VASP agreed within 0.05 eV on a centre and 1 point on a share nine times in ten, but another choice of orbitals often changes a share by 10 to 60% of itself, and typically moves a centre by 0.1 eV, or by 0.3 for an early metal's d and 0.7 for a metal's p."}, "notes": ["Our DFT code projects the states on free atoms' orbitals, made orthogonal by Löwdin's method, and our own script averages over energy, so counts and shares are approximate.", "A shell's centre is the mean energy of the middle 80% of its filled states, over all its element's atoms, and its marks are the means around their 10% and 90% points. Its count includes its share of the bonds, so a formally empty shell has one too.", "Energies are from the Fermi level, and states are counted down to −12 eV, or −17 for Cr 3d, Sb 5s and Sb 5p. A shell may have gaps between its marks, so its centre is a mean and needn't be a level. Weight in a distant band can pull a mark far out, and the centre too.", "Densities of states are of both spins, and are converged to about 5%, except beside narrow peaks and in dips. Those at the Fermi level are averaged over about 0.1 eV, so beside a steep edge they take in its tail.", "The rest of the states lies in shells that aren't named, such as most elements' outer s, or in no orbital, as between the atoms. Most metals' empty p shells aren't projected on, so their neighbours' counts and shares take in part of that weight.", "These states are calculated without spin–orbit coupling, which would split Sb 5p.", "The remaining notes are on the crystal's structure and ground state.", "r²SCAN can give a metal moments that are too large, or that the real one lacks, and can choose the wrong order."], "values": {"filled_shells": {"Rh 4d": {"electrons_per_atom": 8.5, "centre_eV": -3.01, "lower_mark_eV": -5.3, "upper_mark_eV": -1.2}, "Cr 3d": {"electrons_per_atom": 5.0, "centre_eV": -2.15, "lower_mark_eV": -4.9, "upper_mark_eV": -0.6}, "Sb 5s": {"electrons_per_atom": 1.5, "centre_eV": -11.22, "lower_mark_eV": -12.0, "upper_mark_eV": -5.9}, "Sb 5p": {"electrons_per_atom": 3.3, "centre_eV": -5.24, "lower_mark_eV": -6.9, "upper_mark_eV": -1.9}}, "states_at_the_fermi_level_per_eV_per_atom": 0.56, "mean_states_per_eV_per_atom_in_ranges_from_the_fermi_level": {"−1.5 to 0 eV": 0.81, "−0.3 to 0 eV": 0.62, "0 to 0.3 eV": 0.38, "0 to 1.5 eV": 0.61}, "shares_at_the_fermi_level_percent": {"Rh 4d": 56, "Cr 3d": 36, "Sb 5p": 5, "the rest": 2}, "states_at_the_fermi_level_per_eV_per_atom_of_its_element": {"Rh 4d": 0.63, "Cr 3d": 0.79, "Sb 5s": 0.007, "Sb 5p": 0.12}}, "structure": {"cell": {"a": 4.101, "c": 7.251}, "sites": [["Rh", "4d", 0, 0.5, 0.25], ["Cr", "2a", 0, 0, 0], ["Sb", "2b", 0, 0, 0.5]], "relaxed_in": "r²SCAN", "starting_structure": "a calculated one from the Alexandria database"}, "ground_state": {"method": "r²SCAN", "program": "our DFT code", "energy_above_hull_meV_per_atom": 0, "magnetic_order": "antiferromagnetic"}, "notes_on_the_results": {"notes": ["Within 1.5 eV of the Fermi level the density of states, per eV and atom and averaged over about 0.1 eV, is highest (1.48) at −1.35 eV. Within 1.5 eV of the Fermi level it is lowest (0.30) at −0.55 eV."]}, "run_times": {"this_property": ["Our DFT code, r²SCAN single point with density of states (8 atoms, 405 k-points, 2,304-point k-mesh for the density of states, spin-polarised): 16 s on 16 vCPUs (AMD EPYC)."]}}